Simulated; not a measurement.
{"formula": "TlAgMnI4", "space_group": "I-4", "property": "relaxed structure and formation energy", "method": {"name": "r²SCAN+U+rVV10 (U = 1.7 eV on Mn)", "program": "our DFT code", "known_error": "On oxides and halides with a U in our tests, it missed measured formation enthalpies by 0.03 eV per atom and volumes by 2% on average. Its competing phases and elements may have used any of our builds. Put on one zero, their energies agreed within 0.13 meV per atom in nine of ten, but about one magnetic run in fifty ended in another state."}, "notes": ["A learned potential took the relaxation's first steps, and DFT finished it. No distortion of lower symmetry was looked for, except any that an order of spins or orbitals brings, so the crystal may be unstable against one.", "The values with spin–orbit coupling rest on a further run, with no atom moved and the spins started along c. All the others leave it out. In our tests on six compounds, our DFT code and VASP differed by 0.01 eV per atom on average in the coupling's effect on the formation energy.", "The hull is built from a list of measured and predicted phases of these elements, in the same method. Most of those were relaxed by a learned potential and then loosely by DFT, which in a few left the potential's cell as it was.", "The energies of the metals with a U, and of O₂, F₂ and Cl₂, each have a shift that is fitted to measured formation enthalpies.", "The formation energy is relative to hcp Tl, fcc Ag, Mn's fitted energy and solid I₂.", "Our list of phases has no other structure of this formula, so none was compared.", "Its gap is called direct or indirect in the zone of the magnetic cell, which is twice as large as the crystal's primitive cell and folds its bands.", "In our tests on five chlorides and bromides, the gap in r²SCAN with a U was up to 1.5 eV too narrow.", "With spin–orbit coupling a gap in r²SCAN+U+rVV10 is usually too narrow, so it needn't be nearer the real one than the gap without.", "r²SCAN+U+rVV10 can choose the wrong magnetic order, or give one to a crystal that really has none."], "caution": "Some of these results are doubtful; see the notes after them.", "values": {"formation_energy_eV_per_atom": -0.583, "energy_above_hull_meV_per_atom": 73, "band_gap_eV": 2.95, "gap_is_direct": true, "least_direct_gap_eV": 2.95, "density_g_per_cm3": 5.43, "volume_Å3_per_atom": 38.21, "magnetic_order": "antiferromagnetic", "kind_of_order_is_decided_in_this_method": true, "net_moment_μB_per_formula_unit": 0.0, "formation_energy_with_spin_orbit_eV_per_atom": -0.546, "band_gap_with_spin_orbit_eV": 2.51, "dimensions_of_bonding": 3, "is_polar": false, "nearest_neighbours_Å": {"Mn–I": 2.77, "Ag–I": 2.82, "Tl–I": 3.47}, "neighbours": {"Tl": "8 I (4 at 3.47 and 4 at 3.76 Å) [TlI₈ triangular dodecahedron]", "Ag": "4 I at 2.82 Å [AgI₄ tetrahedron, angles 106 to 117°]", "Mn": "4 I at 2.77 Å [MnI₄, with angles of 94 and 150°]", "I": "1 Mn at 2.77 Å, 1 Ag at 2.82 Å (Mn–I–Ag 107°) and 2 Tl at 3.47 and 3.76 Å"}, "lowest_mixture_of_other_formulas": [{"formula": "TlAgI2", "space_group": "I4/mcm", "share_of_atoms": 0.571, "formation_energy_eV_per_atom": -0.512, "structure_is_from": "the Materials Project"}, {"formula": "MnI2", "space_group": "P-3m1", "share_of_atoms": 0.429, "formation_energy_eV_per_atom": -0.848, "structure_is_from": "the Materials Project"}], "energy_above_that_mixture_meV_per_atom": 73}, "structure": {"cell": {"a": 7.822, "c": 8.742}, "sites": [["Tl", "2a", 0, 0, 0], ["Ag", "2b", 0, 0, 0.5], ["Mn", "2c", 0, 0.5, 0.25], ["I", "8g", 0.2064, 0.2269, 0.331]], "relaxed_in": "r²SCAN+U+rVV10 (U = 1.7 eV on Mn)", "before_relaxation": {"source": "a calculated one from the Alexandria database", "space_group": "I-4", "cell": {"a": 7.565, "c": 11.55}, "sites": [["Tl", "2a", 0, 0, 0], ["Ag", "2b", 0, 0, 0.5], ["Mn", "2c", 0, 0.5, 0.25], ["I", "8g", 0.1898, 0.246, 0.3587]]}}, "notes_on_the_results": {"notes": ["The crystal's relaxation moved far from the starting structure.", "Through its 8 I, Tl shares edges with 2 Ag and 4 Mn, and corners with 8 Tl and 4 Ag. Through its 4 I, Ag shares edges with 2 Tl, and corners with 4 Tl and 4 Mn. Through its 4 I, Mn shares edges with 4 Tl, and corners with 4 Ag.", "The spins lie 7.0 Å or more apart and hardly couple, so they would be paramagnetic at all but the lowest temperatures.", "Occupations of the d shells' natural orbitals, out of 1 for each spin, with U = 1.7 eV on Mn: Mn, majority 1.00 × 3, 0.99 × 2 and minority 0.14, 0.04 × 2, 0.03, 0.02."]}, "run_times": {"relaxation_and_ground_state": ["The learned potential PET-OMat, first guess at the structure, which DFT may not use (7 atoms): 11 s on 4 vCPUs (Intel Xeon).", "Our DFT code, r²SCAN+U+rVV10 single point, 6 runs (spin-polarised): from 15 s (7 atoms, 32 k-points, light settings) to 41 s (7 atoms, 108 k-points, light settings) on 4 vCPUs (Intel Xeon), summing to 2.7 min.", "Our DFT code, r²SCAN+U+rVV10 single point, 2 runs (14 atoms, spin-polarised, light settings): 6 s (36 k-points) and 11 s (54 k-points) on 16 vCPUs (AMD EPYC).", "Our DFT code, r²SCAN+U+rVV10 relaxation, 2 runs (7 atoms, spin-polarised): 41 s (3×3×3 k-mesh, 9 steps) and 41 s (32 k-points, 5 steps) on 4 vCPUs (Intel Xeon).", "Our DFT code, r²SCAN+U+rVV10 relaxation, 2 runs (spin-polarised, 2 steps): 23 s (7 atoms, 192 k-points) and 45 s (14 atoms, 96 k-points) on 16 vCPUs (Intel Xeon).", "Our DFT code, r²SCAN+U+rVV10 single point with band energies, 3 runs (14 atoms, spin-polarised): from 7 s (3×3×3 k-mesh, bands at 11 k-points) to 40 s (96 k-points, bands at 3 k-points) on 16 vCPUs, summing to 67 s.", "Our DFT code, r²SCAN+U+rVV10+SOC single point with band energies, 2 runs (14 atoms, 3×3×3 k-mesh): 16 s (bands at 11 k-points) and 17 s (with a search for the band edges over many further k-points) on 16 vCPUs (AMD EPYC).", "Together these used 66 vCPU-minutes."]}}